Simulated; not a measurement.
{"formula": "Lu2Ge2O7", "space_group": "C2/m", "property": "shifts of the vibrations at Γ with pressure", "method": {"name": "harmonic modes at Γ, from force constants by perturbation theory in r²SCAN, in cells with 2% less and more volume, with the shape and atoms relaxed", "program": "The DFT code, with our own scripts for the modes and their slopes", "known_error": "In our tests on 14 insulators without moments, half of 62 measured slopes, all under 10 cm⁻¹ per GPa, were met within 0.4, and nine in ten within 1.1."}, "notes": ["A Grüneisen parameter is −d ln ν/d ln V, and a slope is that times the frequency over the bulk modulus, both at zero pressure and 0 K.", "Under 50 cm⁻¹ neither a Grüneisen parameter nor a slope counts as a value, since a small error in the forces can change them much.", "In our tests, two codes' Grüneisen parameters differed by up to 0.15 for lines above 170 cm⁻¹, and mostly by up to 0.4 for those from 90 to 150, and none under 90 was compared. For a line near 90 cm⁻¹ that pressure softens fast, they were −5.9 and −4.4.", "Polar modes are taken at their transverse frequencies.", "The cell's angles change too, so the axes' changes needn't add up to the volume's.", "Wavevectors q are in the reciprocal axes of the conventional cell.", "The remaining notes are on the crystal's structure and ground state.", "The gap in r²SCAN is typically 20 to 30% too narrow, by our tests."], "caution": "Some of these results are doubtful; see the notes after them.", "values": {"highest_mode_slope_cm-1_per_GPa": 5.1, "highest_mode_gruneisen_parameter": 0.72, "least_gruneisen_parameter_of_modes_from_50_cm-1": -9.9, "modes": [{"frequency_cm-1": 46, "symmetry": "Au", "allowed_in": "infrared", "gruneisen_parameter": null, "slope_cm-1_per_GPa": null, "kinetic_energy_and_motion": "O 87%; bends Ge₂O₇ groups"}, {"frequency_cm-1": 76, "symmetry": "Bu", "allowed_in": "infrared", "gruneisen_parameter": -9.9, "slope_cm-1_per_GPa": -5.4, "kinetic_energy_and_motion": "O 87%; bends Ge₂O₇ groups"}, {"frequency_cm-1": 96, "symmetry": "Bg", "allowed_in": "Raman", "gruneisen_parameter": 0.1, "slope_cm-1_per_GPa": 0.1, "kinetic_energy_and_motion": "Lu 92%"}, {"frequency_cm-1": 133, "symmetry": "Bg", "allowed_in": "Raman", "gruneisen_parameter": -0.2, "slope_cm-1_per_GPa": -0.2, "kinetic_energy_and_motion": "Lu 48%, Ge 30%, O 22%"}, {"frequency_cm-1": 135, "symmetry": "Ag", "allowed_in": "Raman", "gruneisen_parameter": 0.1, "slope_cm-1_per_GPa": 0.1, "kinetic_energy_and_motion": "Lu 79%"}, {"frequency_cm-1": 158, "symmetry": "Bu", "allowed_in": "infrared", "gruneisen_parameter": 0.8, "slope_cm-1_per_GPa": 1.0, "kinetic_energy_and_motion": "Ge 55%, Lu 35%"}, {"frequency_cm-1": 161, "symmetry": "Bg", "allowed_in": "Raman", "gruneisen_parameter": -0.5, "slope_cm-1_per_GPa": -0.5, "kinetic_energy_and_motion": "O 51%, Lu 44%"}, {"frequency_cm-1": 200, "symmetry": "Au", "allowed_in": "infrared", "gruneisen_parameter": -1.43, "slope_cm-1_per_GPa": -2.1, "kinetic_energy_and_motion": "O 82%; bends Ge₂O₇ groups"}, {"frequency_cm-1": 216, "symmetry": "Bu", "allowed_in": "infrared", "gruneisen_parameter": -0.04, "slope_cm-1_per_GPa": -0.1, "kinetic_energy_and_motion": "O 66%, Lu 27%"}, {"frequency_cm-1": 246, "symmetry": "Ag", "allowed_in": "Raman", "gruneisen_parameter": 1.33, "slope_cm-1_per_GPa": 2.4, "kinetic_energy_and_motion": "O 47%, Ge 37%, Lu 16%; turns Ge₂O₇ groups"}, {"frequency_cm-1": 259, "symmetry": "Au", "allowed_in": "infrared", "gruneisen_parameter": 1.33, "slope_cm-1_per_GPa": 2.5, "kinetic_energy_and_motion": "O 42%, Ge 39%, Lu 20%"}, {"frequency_cm-1": 293, "symmetry": "Bu", "allowed_in": "infrared", "gruneisen_parameter": -0.05, "slope_cm-1_per_GPa": -0.1, "kinetic_energy_and_motion": "O 89%; bends Ge₂O₇ groups"}, {"frequency_cm-1": 297, "symmetry": "Bu", "allowed_in": "infrared", "gruneisen_parameter": -0.06, "slope_cm-1_per_GPa": -0.1, "kinetic_energy_and_motion": "O 46%, Ge 42%; bends Ge₂O₇ groups"}, {"frequency_cm-1": 299, "symmetry": "Ag", "allowed_in": "Raman", "gruneisen_parameter": 0.06, "slope_cm-1_per_GPa": 0.1, "kinetic_energy_and_motion": "O 63%, Ge 35%; bends Ge₂O₇ groups"}, {"frequency_cm-1": 314, "symmetry": "Bg", "allowed_in": "Raman", "gruneisen_parameter": 1.47, "slope_cm-1_per_GPa": 3.3, "kinetic_energy_and_motion": "O 48%, Ge 40%; turns Ge₂O₇ groups"}, {"frequency_cm-1": 323, "symmetry": "Ag", "allowed_in": "Raman", "gruneisen_parameter": -0.2, "slope_cm-1_per_GPa": -0.5, "kinetic_energy_and_motion": "Ge 51%, O 49%; bends Ge₂O₇ groups"}, {"frequency_cm-1": 371, "symmetry": "Ag", "allowed_in": "Raman", "gruneisen_parameter": 0.86, "slope_cm-1_per_GPa": 2.3, "kinetic_energy_and_motion": "O 69%, Ge 29%; bends Ge₂O₇ groups"}, {"frequency_cm-1": 378, "symmetry": "Au", "allowed_in": "infrared", "gruneisen_parameter": 1.24, "slope_cm-1_per_GPa": 3.4, "kinetic_energy_and_motion": "O 88%; bends Ge₂O₇ groups"}, {"frequency_cm-1": 396, "symmetry": "Bg", "allowed_in": "Raman", "gruneisen_parameter": 1.84, "slope_cm-1_per_GPa": 5.3, "kinetic_energy_and_motion": "O 98%; bends Ge₂O₇ groups"}, {"frequency_cm-1": 422, "symmetry": "Bu", "allowed_in": "infrared", "gruneisen_parameter": 1.46, "slope_cm-1_per_GPa": 4.5, "kinetic_energy_and_motion": "O 91%; bends Ge₂O₇ groups"}, {"frequency_cm-1": 430, "symmetry": "Bg", "allowed_in": "Raman", "gruneisen_parameter": 1.45, "slope_cm-1_per_GPa": 4.5, "kinetic_energy_and_motion": "O 92%; bends Ge₂O₇ groups"}, {"frequency_cm-1": 489, "symmetry": "Ag", "allowed_in": "Raman", "gruneisen_parameter": 0.87, "slope_cm-1_per_GPa": 3.1, "kinetic_energy_and_motion": "O 81%, Ge 18%; bends Ge₂O₇ groups"}, {"frequency_cm-1": 537, "symmetry": "Au", "allowed_in": "infrared", "gruneisen_parameter": 1.34, "slope_cm-1_per_GPa": 5.2, "kinetic_energy_and_motion": "O 97%; bends Ge₂O₇ groups"}, {"frequency_cm-1": 721, "symmetry": "Bu", "allowed_in": "infrared", "gruneisen_parameter": 1.22, "slope_cm-1_per_GPa": 6.4, "kinetic_energy_and_motion": "O 83%, Ge 17%; stretches Ge–O antisymmetrically"}, {"frequency_cm-1": 729, "symmetry": "Au", "allowed_in": "infrared", "gruneisen_parameter": 1.27, "slope_cm-1_per_GPa": 6.7, "kinetic_energy_and_motion": "O 85%; stretches Ge–O antisymmetrically"}, {"frequency_cm-1": 753, "symmetry": "Bu", "allowed_in": "infrared", "gruneisen_parameter": 1.21, "slope_cm-1_per_GPa": 6.6, "kinetic_energy_and_motion": "O 95%; stretches Ge–O"}, {"frequency_cm-1": 770, "symmetry": "Bg", "allowed_in": "Raman", "gruneisen_parameter": 1.17, "slope_cm-1_per_GPa": 6.5, "kinetic_energy_and_motion": "O 86%; stretches Ge–O antisymmetrically"}, {"frequency_cm-1": 781, "symmetry": "Ag", "allowed_in": "Raman", "gruneisen_parameter": 1.29, "slope_cm-1_per_GPa": 7.3, "kinetic_energy_and_motion": "O 87%; stretches Ge–O antisymmetrically"}, {"frequency_cm-1": 819, "symmetry": "Ag", "allowed_in": "Raman", "gruneisen_parameter": 1.03, "slope_cm-1_per_GPa": 6.1, "kinetic_energy_and_motion": "O 97%; stretches Ge–O symmetrically"}, {"frequency_cm-1": 986, "symmetry": "Bu", "allowed_in": "infrared", "gruneisen_parameter": 0.72, "slope_cm-1_per_GPa": 5.1, "kinetic_energy_and_motion": "O 95%; stretches Ge–O antisymmetrically"}], "bulk_modulus_GPa": 139, "percent_change_of_axes_for_1_percent_of_volume": {"a": 0.2, "b": 0.51, "c": 0.34}}, "structure": {"cell": {"a": 6.862, "b": 8.99, "c": 4.953, "beta": 102.37}, "sites": [["Lu", "4g", 0, 0.3071, 0], ["Ge", "4i", 0.231, 0, 0.4084], ["O", "2c", 0, 0, 0.5], ["O", "4i", 0.4023, 0, 0.7252], ["O", "8j", 0.2398, 0.1606, 0.211]], "relaxed_in": "r²SCAN", "starting_structure": "a calculated one from the Alexandria database"}, "ground_state": {"method": "r²SCAN", "program": "dft", "energy_above_hull_meV_per_atom": 28, "magnetic_order": "none"}, "notes_on_the_results": {"notes": ["Its harmonic spectrum, by frozen waves, has a mode of 44i cm⁻¹ at q = (0, 0, 1/2), so the crystal may distort at 0 K, and all of this is for the undistorted structure.", "The remaining notes are on the crystal's structure and ground state.", "The crystal lies 28 meV per atom above another structure of this formula, one built by analogy with a form of Ho₂Ge₂O₇, in space group Fd-3m.", "Another structure of this formula, a measured one (COD 1563634) in space group P4_12_12, lies 9 meV per atom below the crystal."]}, "run_times": {"this_property": ["r²SCAN relaxation in a fixed cell, 7 runs (11 atoms, 288 k-points): from 10 s (2 steps) to 19 s (5 steps) on 16 vCPUs, summing to 1.9 min.", "r²SCAN DFPT Γ-point phonons with their ground state, 3 runs (11 atoms, 75 k-points): 22 to 58 s each on 16 vCPUs (Intel Xeon), summing to 1.7 min.", "Together these used 57 vCPU-minutes."]}}